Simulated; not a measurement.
{"formula": "Zn11In", "space_group": "I4_1/amd", "property": "orbital make-up of the electronic states", "method": {"name": "r²SCAN, with Löwdin's projections of the states", "program": "our DFT code", "known_error": "In our tests on 61 crystals, our DFT code and VASP agreed within 0.05 eV on a centre and 1 point on a share nine times in ten, but another choice of orbitals often changes a share by 10 to 60% of itself, and typically moves a centre by 0.1 eV, or by 0.3 for an early metal's d and 0.7 for a metal's p."}, "notes": ["Our DFT code projects the states on free atoms' orbitals, made orthogonal by Löwdin's method, and our own script averages over energy, so counts and shares are approximate.", "A shell's centre is the mean energy of the middle 80% of its filled states, over all its element's atoms, and its marks are the means around their 10% and 90% points. Its count includes its share of the bonds, so a formally empty shell has one too.", "In our tests against measurement (in arXiv:1505.05245 and arXiv:2007.11150), r²SCAN put the d states of Zn and Cd 1.6 to 3.2 eV too high.", "Energies are from the Fermi level, and states are counted down to −17 eV. A shell may have gaps between its marks, so its centre is a mean and needn't be a level. Weight in a distant band can pull a mark far out, and the centre too.", "Densities of states are of both spins, and are converged to about 5%, except beside narrow peaks and in dips. Those at the Fermi level are averaged over about 0.1 eV, so beside a steep edge they take in its tail.", "These states are calculated without spin–orbit coupling, which would split In 5p."], "caution": "Some of these results are doubtful; see the notes after them.", "structure": {"origin_choice": 2, "cell": {"a": 10.712, "c": 6.63}, "sites": [["Zn", "4a", 0, 0.75, 0.125], ["Zn", "8c", 0, 0, 0], ["Zn", "32i", 0.1222, 0.0457, 0.6799], ["In", "4b", 0, 0.25, 0.375]], "relaxed_in": "r²SCAN", "starting_structure": "a calculated one from the Alexandria database"}, "values": {"filled_shells": {"Zn 3d": {"electrons_per_atom": 10.0, "centre_eV": -7.86, "lower_mark_eV": -8.6, "upper_mark_eV": -7.3}, "In 5s": {"electrons_per_atom": 1.9, "centre_eV": -4.62, "lower_mark_eV": -8.3, "upper_mark_eV": -1.2}, "In 5p": {"electrons_per_atom": 2.6, "centre_eV": -3.7, "lower_mark_eV": -8.0, "upper_mark_eV": -0.9}}, "states_at_the_fermi_level_per_eV_per_atom": 0.23, "mean_states_per_eV_per_atom_in_ranges_from_the_fermi_level": {"−1.5 to 0 eV": 0.29, "−0.3 to 0 eV": 0.25, "0 to 0.3 eV": 0.25, "0 to 1.5 eV": 0.26}, "shares_at_the_fermi_level_percent": {"In 5p": 9, "In 5s": 4, "Zn 3d": 2, "the rest": 86}, "states_at_the_fermi_level_per_eV_per_atom_of_its_element": {"Zn 3d": 0.005, "In 5s": 0.099, "In 5p": 0.23}}, "ground_state": {"method": "r²SCAN", "program": "our DFT code", "energy_above_hull_meV_per_atom": 38, "magnetic_order": "none"}, "notes_on_the_results": {"notes": ["Within 1.5 eV of the Fermi level the density of states, per eV and atom and averaged over about 0.1 eV, is highest (0.35) at −1.25 eV. Within 1.5 eV of the Fermi level it is lowest (0.21) at +0.50 eV.", "The rest of the states lies in shells that aren't named, such as most elements' outer s, or in no orbital, as between the atoms. At the Fermi level it is so large that the named shells are a poor description. Most metals' empty p shells aren't projected on, so their neighbours' counts and shares take in part of that weight."]}, "run_times": {"this_property": ["Our DFT code, r²SCAN single point with density of states (24 atoms, 7×7×7 k-mesh, 12×12×12 k-mesh for the density of states): 95 s on 16 vCPUs (Intel Xeon)."]}}